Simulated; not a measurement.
{"formula": "C20H24F6N6O2Si", "space_group": "P-1", "property": "orbital make-up of the electronic states", "method": {"name": "r²SCAN+rVV10, with Löwdin's projections of the states", "program": "our DFT code", "known_error": "In our tests on 61 crystals, our DFT code and VASP agreed within 0.05 eV on a centre and 1 point on a share nine times in ten, but another choice of orbitals often changes a share by 10 to 60% of itself, and typically moves a centre by 0.1 eV, or by 0.3 for an early metal's d and 0.7 for a metal's p."}, "notes": ["Our DFT code projects the states on free atoms' orbitals, made orthogonal by Löwdin's method, and our own script averages over energy, so counts and shares are approximate.", "A shell's centre is the mean energy of the middle 80% of its filled states, over all its element's atoms, and its marks are the means around their 10% and 90% points. Its count includes its share of the bonds, so a formally empty shell has one too.", "Energies are from the valence-band top, and states are counted down to −12 eV. A shell may have gaps between its marks, so its centre is a mean and needn't be a level. Weight in a distant band can pull a mark far out, and the centre too.", "The shares of the highest filled and the lowest empty state are means over any states that are degenerate with them. Those within 0.3 eV can differ, since a flatter band nearby can outweigh that state.", "The rest of the states lies in shells that aren't named, such as most elements' outer s, or in no orbital, as between the atoms.", "The remaining notes are on the crystal's structure and ground state.", "In a crystal of molecules, the gap in r²SCAN+rVV10 was typically 35 to 45% narrower than by G₀W₀ in our tests."], "caution": "Some of these results are doubtful; see the notes after them.", "values": {"filled_shells": {"N 2p": {"electrons_per_atom": 3.5, "centre_eV": -5.47, "lower_mark_eV": -10.5, "upper_mark_eV": -1.0}, "H 1s": {"electrons_per_atom": 0.6, "centre_eV": -6.38, "lower_mark_eV": -9.9, "upper_mark_eV": -3.8}, "Si 3p": {"electrons_per_atom": 0.6, "centre_eV": -6.04, "lower_mark_eV": -6.6, "upper_mark_eV": -5.1}, "C 2p": {"electrons_per_atom": 2.7, "centre_eV": -5.18, "lower_mark_eV": -9.7, "upper_mark_eV": -1.4}, "O 2p": {"electrons_per_atom": 5.0, "centre_eV": -3.69, "lower_mark_eV": -7.4, "upper_mark_eV": -1.4}, "F 2p": {"electrons_per_atom": 5.7, "centre_eV": -3.96, "lower_mark_eV": -6.5, "upper_mark_eV": -2.4}}, "shares_within_0.3_eV_of_the_valence_band_top_percent": {"C 2p": 66, "N 2p": 33, "the rest": 1}, "shares_within_0.3_eV_of_the_conduction_band_bottom_percent": {"C 2p": 74, "N 2p": 21, "the rest": 4}, "shares_of_the_highest_filled_state_percent": {"C 2p": 69, "N 2p": 29, "the rest": 1}, "shares_of_the_lowest_empty_state_percent": {"C 2p": 78, "N 2p": 17, "the rest": 5}}, "structure": {"cell": {"a": 6.96, "b": 9.031, "c": 9.649, "alpha": 117.75, "beta": 97.51, "gamma": 100.19}, "sites": [["N", "2i", 0.1749, 0.9953, 0.3929], ["N", "2i", 0.1919, 0.7855, 0.4698], ["N", "2i", 0.3745, 0.1204, 0.6541], ["H", "2i", -0.0087, 0.3551, 0.2705], ["H", "2i", 0.0612, 0.2668, 0.8766], ["H", "2i", 0.1107, 0.0176, 0.3049], ["H", "2i", 0.1502, 0.5743, 0.9344], ["H", "2i", 0.2152, 0.6051, 0.5377], ["H", "2i", 0.2745, 0.3076, 0.4315], ["H", "2i", 0.2845, 0.8856, 0.5798], ["H", "2i", 0.333, 0.8901, 0.8503], ["H", "2i", 0.3672, 0.4631, 0.0833], ["H", "2i", 0.4526, 0.7625, 0.1146], ["H", "2i", 0.4441, 0.0802, 0.1568], ["H", "2i", 0.4909, 0.573, 0.6896], ["Si", "1a", 0, 0, 0], ["C", "2i", 0.0052, 0.3026, 0.7894], ["C", "2i", 0.0237, 0.488, 0.2958], ["C", "2i", 0.0534, 0.4709, 0.8196], ["C", "2i", 0.1227, 0.8288, 0.36], ["C", "2i", 0.1462, 0.6201, 0.4397], ["C", "2i", 0.2997, 0.1405, 0.5314], ["C", "2i", 0.3386, 0.3007, 0.5363], ["C", "2i", 0.4589, 0.4446, 0.6769], ["C", "2i", 0.4628, 0.5747, 0.1936], ["C", "2i", 0.4912, 0.2611, 0.789], ["O", "2i", 0.4204, 0.8514, 0.7782], ["F", "2i", 0.0164, 0.9116, 0.8034], ["F", "2i", 0.1927, 0.9211, 0.041], ["F", "2i", 0.1676, 0.1841, 0.0462]], "relaxed_in": "r²SCAN+rVV10", "starting_structure": "a measured one from the Crystallography Open Database"}, "ground_state": {"method": "r²SCAN+rVV10", "program": "our DFT code", "energy_above_hull_meV_per_atom": 182, "magnetic_order": "none"}, "notes_on_the_results": {"notes": ["What a shell has below the lowest energy that is counted, as in the 2s bands of N, O and F, is left out, so its count can be short. That limit may run through a band here, so the marks and centres of N 2p may depend on it."]}, "run_times": {"this_property": ["Our DFT code, r²SCAN+rVV10 single point with density of states (59 atoms, 48 k-points, 504-point k-mesh for the density of states): 3.6 min on 16 vCPUs (Intel Xeon)."]}}